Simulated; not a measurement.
{"formula": "BaSrZn3", "space_group": "Cmcm", "property": "surface energy and work function", "of": {"face": "(1 7 0)", "terminations": ["Zn (out of SrZn), with Ba (out of BaZn) at 0.55 Å, Zn at 0.91 Å, Zn (out of BaZn) at 2.74 Å, Zn (out of SrZn) at 3.04 Å, Sr (out of SrZn) at 3.36 Å and BaZn at 3.62 Å beneath it as cut", "Zn (out of SrZn), with Sr (out of SrZn) at 0.32 Å, Ba (out of BaZn) at 0.55 Å, Zn at 0.91 Å, Zn (out of BaZn) at 2.74 Å, SrZn at 3.03 Å, Sr (out of SrZn) at 3.36 Å and BaZn at 3.62 Å beneath it as cut"]}, "method": {"name": "r²SCAN+rVV10 on a slab", "program": "dft", "known_error": "In our r²SCAN tests, work functions were 0.2 eV too low on average and up to 0.7 (37 faces of 16 crystals), and five elements' mean surface energies within 21% of measurement; compounds' are untested."}, "notes": ["The surface stress is rough: in our test on one face of a metal, it went from 0.8 to 1.9 N/m with the mesh and the thickness.", "Layers, chains or molecules can stay where the learned potential left them, with forces under the limit, so the outer atoms' moves are unsure.", "The cut isn't flat, but goes round some atoms.", "The cut breaks 12.5 Sr–Zn (3.33 to 3.39 Å), 6.2 Ba–Zn (3.41 to 3.42 Å) and 2.1 Ba–Ba (4.31 Å) bonds per nm², for the two new faces together.", "The slab's two sides differ, so its energy and stress are their means, and any pair of numbers is in the order of the terminations.", "The slab is bare and stoichiometric. A learned potential (PET-OMat) chose its cut and starting positions, from which r²SCAN+rVV10 relaxed it, with its middle held. A reconstruction may have been missed, and no other thickness was tried."], "caution": "Some of these results are doubtful; see the notes after them.", "structure": {"cell": {"a": 4.31, "b": 30.02, "c": 4.513}, "sites": [["Ba", "4c", 0, 0.1956, 0.25], ["Sr", "4c", 0, 0.9367, 0.25], ["Zn", "4c", 0, 0.3501, 0.25], ["Zn", "4c", 0, 0.5213, 0.25], ["Zn", "4c", 0, 0.607, 0.25]], "relaxed_in": "r²SCAN+rVV10", "starting_structure": "a calculated one from the Alexandria database", "slab": {"atoms": 40, "thickness_A": 12.2, "surface_cell": {"a": 4.51, "b": 21.28, "gamma": 90.0}}}, "values": {"mean_surface_energy_J_per_m2": 0.67, "work_function_eV": [2.83, 2.51], "mean_tensile_surface_stress_averaged_over_directions_N_per_m": 0.3, "outer_atoms_move_out_from_slab_middle_A": [{"Zn": -0.31}, {"Zn": -0.33}]}, "ground_state": {"method": "r²SCAN+rVV10", "program": "dft", "energy_above_hull_meV_per_atom": 22, "magnetic_order": "none"}, "notes_on_the_results": {"notes": ["Those differ slightly, which adds to the error of any difference between the runs, and can by itself fail a check.", "Another cut of this face gives 0.68 J/m²."]}, "run_times": {"this_property": ["The learned potential PET-OMat, first guess at the structure, which DFT may not use (10 atoms): 9 s on 4 vCPUs (AMD EPYC).", "The learned potential PET-OMat, screening and relaxations of candidate slabs, 3 runs (at most 112 atoms): from 68 s (1 face) to 2.5 min (15 faces) on 16 vCPUs, summing to 5.0 min.", "r²SCAN+rVV10 relaxation in a fixed cell, 5 runs (cell with vacuum): from 11 s (10 atoms, 72 k-points, 4 steps) to 3.8 min (50 atoms, 18 k-points, 5 steps) on 16 vCPUs, summing to 9.8 min.", "r²SCAN+rVV10 single point (10 atoms, 156 k-points, cell with vacuum): 25 s on 16 vCPUs (AMD EPYC).", "r²SCAN+rVV10 single point, 7 runs: from 24 s (10 atoms, 780 k-points) to 2.4 min (50 atoms, 26 k-points, cell with vacuum) on 16 vCPUs, summing to 8.7 min.", "Together these used 6.4 vCPU-hours.", "These runs were for 5 cuts of its faces together."]}}